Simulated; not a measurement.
{"material": "P4/mmm TiAlN₂(001) [rock salt (100)] on P6/mmm ScB₂(10-11)", "family": "joints between two conductors", "design": {"substrate": "ScB2", "film": "TiAlN2", "fit": 1}, "method": "One abrupt interface between two stoichiometric slabs in vacuum, at 0 K, with the film strained to the substrate. Indices are on the axes of each space group's standard setting. Each crystal was relaxed beforehand in r²SCAN+rVV10 in VASP. The learned potential PET-MAD ranked its faces and endings, and with D3 chose the arrangement, and but for magnetic metals and some other magnets set the film's thinning and inner displacements and each slab's far face, which DFT holds as they are. r²SCAN+rVV10 in our DFT code (PAW, 480 eV, dipole correction) relaxed up to 6 Å on each side of the interface, and the same atoms of each slab alone, for up to three pairs of endings. The values are those of the pair with the highest work of separation less the cost of its two cuts, which is the potential's less what the bare slabs gain in DFT.", "check_against_measurements": {"summary": "The works were compared with published values for 30 pairs. The 6 pairs of solid elements, whose values rest on estimated surface energies, were 0.27 J/m² off (root mean square), but the 24 of a metal on a carbide, nitride or boride, mostly measured as liquid drops and then raised by 28% (the median by which the solid metals' calculated surface energies exceed their liquids' measured surface tensions), were 1.3 J/m² too high on average, and their differences hardly beat predicting none (1.15 against 1.26 J/m²). The work functions of 41 faces, nearly all of elements, were 0.31 eV off, and 0.11 eV too low on average. Works between other compounds, and the distance, are unchecked. About a fifth of the library was added after this comparison: most of its magnets, ordered alloys and semimetals, every crystal of over 24 atoms, and those with Pr, Nd or a noble gas.", "properties": {"work of separation": {"bar": "missed, with an error in a change of 1.18 J/m², against a bar of 0.45 and 1.44 for predicting no change", "least_change_taken_as_resolved": "1.45 J/m²"}, "contact potential": {"bar": "missed, with an error in a change of 0.41 eV, against a bar of 0.30 and 0.82 for predicting no change", "least_change_taken_as_resolved": "0.45 eV"}}}, "warnings": ["Under this face, TiAlN₂'s ordered cell has planes with unlike shares of Al and Ti, where a random alloy's are alike. So its bare levels and the values belong to this ordering and ending, and needn't be the alloy's.", "TiAlN₂ is a small ordered cell, which stands for a crystal whose mixed atoms are usually disordered.", "Nothing tests how far the two crystals would react in time, or whether this interface could be grown. Other faces, endings or oxygen contents can give very different values."], "substrate": {"formula": "ScB2", "space_group": "P6/mmm", "lattice_lengths_A": [3.143, 3.143, 3.53], "face": "(10-11)", "cells_in_the_ending": 1, "outer_planes_before_relaxing": "B, Sc at 0.4 Å, B at 0.7 Å, B at 2.2 Å", "on_the_relaxed_bare_face": "each element's outermost atom lies at a depth of 0.0 Å for B and 0.1 Å for Sc", "bare_work_function_eV": 3.83}, "film": {"formula": "TiAlN2", "space_group": "P4/mmm", "lattice_lengths_A": [2.923, 2.923, 4.207], "face": "(001)", "cells_in_the_ending": 1, "outer_planes_before_relaxing": "TiN, AlN at 2.1 Å", "on_the_relaxed_bare_face": "each element's outermost atom lies at a depth of 0.0 Å for N, 0.0 Å for Ti and 2.1 Å for Al", "note": "The lattice lengths are the unstrained crystal's, and the bare levels the strained film's.", "bare_work_function_eV": 1.64}, "fit": "5 cells of TiAlN₂(001) on 3 of ScB₂(10-11), with [2-10] along [1-10-1], in 42.0 Å² and 114 atoms; the film is strained by +2.0% and −3.6% in the plane and +0.9% along its normal", "values": {"work_of_separation_J_per_m2": 2.83, "shortest_distance_across_A": 2.22, "contact_potential_eV": -2.19}, "standard_errors": {}, "definitions": {"work_of_separation_J_per_m2": "The energy to part the interface into two relaxed slabs, with the film still strained.", "shortest_distance_across_A": "The shortest distance between an atom of the substrate and one of the film.", "contact_potential_eV": "The film's work function less the substrate's, on the bare faces that join."}, "search": ["the learned potential PET-MAD, with D3's dispersion, relaxed 32 placings of 2 pairs of endings, and has a work of separation of 2.80 J/m² for this one", "ScB₂ ends, before relaxing and in one cell of its face, in B, Sc at 0.4 Å, B at 0.7 Å, B at 2.2 Å", "TiAlN₂ ends, before relaxing and in one cell of its face, in TiN, AlN at 2.1 Å", "TiAlN₂'s indices are on its ordered cell's axes, and its (001) is the (100) face of its parent rock salt"], "other_endings": ["in the same DFT with TiAlN₂ ending in AlN, TiN at 2.1 Å, which ranks 0.70 J/m² behind: contact potential −1.30 eV and work of separation 2.13 J/m², with a bare work function of 2.53 eV for TiAlN₂ and Al–B nearest across (its joined cell's furthest atom, of Al, moved 0.41 Å)"], "bonding": "shortest distance across 2.22 Å (Ti–B, the film's atom first); contacts within 1.17 times their covalent radii and 0.7 Å of both atoms' shortest: Ti–B 14.3 per nm² at 2.22–2.64 Å, N–Sc 7.1 per nm² at 2.42–2.77 Å, Ti–Sc 14.3 per nm² at 2.85–3.11 Å", "structure": {"cell_A": [[-4.715, -4.457, 0.0], [4.715, -4.457, 0.0], [0.0, 0.0, 38.4]], "symbols": "B Sc B B Sc B B Sc B B Sc B B Sc B B Sc B B Sc B B Sc B B Sc B B Sc B B Sc B B Sc B B Sc B B Sc B B Sc B B Sc B B Sc B B Sc B Al N Ti N Al N Ti N Al N Ti N Al N Ti N Al N Ti N Al N Ti N Al N Ti N Al N Ti N Al N Ti N Al N Ti N Al N Ti N Al N Ti N Al N Ti N Al N Ti N Al N Ti N", "substrate_atoms": 54, "positions_from_the_learned_potential_A": [[-1.57, -1.92, 7.23], [0.0, -3.83, 7.32], [0.0, -1.36, 7.69], [0.0, -0.19, 9.16], [-1.57, -2.16, 9.58], [-0.0, -4.12, 9.87], [0.0, -3.03, 11.33], [-0.0, -0.52, 11.68], [-1.57, -2.48, 12.03], [3.14, -5.83, 13.47], [-0.0, -3.33, 13.82], [0.0, -0.82, 14.18], [-1.58, -4.19, 15.62], [-1.58, -1.69, 15.93], [0.0, -3.65, 16.31], [-0.0, -2.51, 17.72], [-1.56, -4.43, 18.14], [-1.57, -1.9, 18.25], [1.57, -1.92, 7.23], [3.14, -3.83, 7.32], [-1.57, -5.81, 7.69], [-1.57, -4.64, 9.16], [1.57, -2.16, 9.58], [3.14, -4.12, 9.87], [3.14, -3.03, 11.33], [-1.57, -4.97, 11.68], [1.57, -2.48, 12.03], [-3.14, -5.83, 13.47], [3.14, -3.33, 13.83], [-1.57, -5.28, 14.18], [1.57, -4.19, 15.61], [1.58, -1.69, 15.94], [3.15, -3.65, 16.32], [-1.57, -7.0, 17.79], [1.55, -4.43, 18.15], [1.56, -1.96, 18.27], [0.0, -6.38, 7.23], [-3.14, -3.83, 7.32], [1.58, -5.81, 7.69], [1.57, -4.64, 9.16], [0.0, -6.62, 9.58], [-3.14, -4.12, 9.87], [-3.14, -3.03, 11.33], [1.57, -4.97, 11.68], [0.0, -6.94, 12.03], [-0.0, -5.83, 13.47], [-3.15, -3.33, 13.83], [1.57, -5.28, 14.18], [-0.0, -8.65, 15.62], [0.0, -6.15, 15.97], [-3.15, -3.65, 16.34], [1.56, -6.98, 17.84], [-0.03, -0.08, 18.14], [-0.05, -6.39, 18.41], [-0.26, -0.58, 31.08], [-1.21, -7.71, 31.17], [-1.2, -7.72, 29.0], [-0.26, -0.58, 28.99], [-0.26, -0.58, 26.9], [-1.2, -7.72, 26.9], [-1.22, -7.73, 24.8], [-0.26, -0.58, 24.85], [-0.3, -0.59, 22.62], [-1.23, -7.73, 22.73], [-1.26, -7.59, 20.35], [-0.27, -0.52, 20.61], [1.63, -4.15, 31.08], [0.68, -2.37, 31.17], [0.69, -2.37, 29.0], [1.63, -4.15, 28.99], [1.63, -4.15, 26.9], [0.69, -2.37, 26.9], [0.68, -2.37, 24.79], [1.63, -4.15, 24.85], [1.66, -4.13, 22.6], [0.67, -2.37, 22.72], [0.59, -2.36, 20.25], [1.62, -4.15, 20.54], [0.69, -6.82, 31.08], [-0.26, -5.04, 31.17], [-0.26, -5.04, 29.0], [0.68, -6.82, 28.99], [0.69, -6.82, 26.9], [-0.26, -5.04, 26.9], [-0.25, -5.03, 24.8], [0.68, -6.83, 24.82], [0.67, -6.82, 22.76], [-0.23, -5.02, 22.76], [-0.21, -5.09, 20.66], [0.71, -6.83, 20.87], [-2.14, -5.93, 31.08], [-3.09, -4.15, 31.17], [-3.09, -4.15, 29.0], [-2.14, -5.93, 28.99], [-2.14, -5.93, 26.9], [-3.09, -4.15, 26.9], [-3.09, -4.16, 24.8], [-2.14, -5.94, 24.83], [-2.18, -5.97, 22.71], [-3.11, -4.17, 22.76], [-3.12, -4.14, 20.73], [-2.16, -5.9, 20.79], [-1.2, -3.26, 31.08], [2.57, -5.93, 31.17], [2.57, -5.93, 29.0], [-1.2, -3.26, 28.99], [-1.2, -3.26, 26.9], [2.57, -5.93, 26.9], [2.58, -5.93, 24.79], [-1.2, -3.26, 24.83], [-1.15, -3.24, 22.68], [2.6, -5.92, 22.72], [2.58, -5.97, 20.44], [-1.22, -3.32, 20.69]], "relaxed_positions_A": [[-1.57, -1.92, 7.23], [0.0, -3.83, 7.32], [0.0, -1.36, 7.69], [0.0, -0.19, 9.16], [-1.57, -2.16, 9.58], [-0.0, -4.12, 9.87], [0.0, -3.03, 11.33], [-0.0, -0.52, 11.68], [-1.57, -2.48, 12.03], [3.14, -5.83, 13.47], [0.0, -3.32, 13.84], [-0.0, -0.82, 14.18], [-1.58, -4.16, 15.62], [-1.59, -1.66, 15.94], [0.0, -3.63, 16.32], [-0.0, -2.48, 17.73], [-1.56, -4.38, 18.16], [-1.57, -1.88, 18.26], [1.57, -1.92, 7.23], [3.14, -3.83, 7.32], [-1.57, -5.81, 7.69], [-1.57, -4.64, 9.16], [1.57, -2.16, 9.58], [3.14, -4.12, 9.87], [3.14, -3.03, 11.33], [-1.57, -4.97, 11.68], [1.57, -2.48, 12.03], [-3.14, -5.83, 13.47], [3.14, -3.32, 13.84], [-1.57, -5.28, 14.19], [1.57, -4.17, 15.62], [1.57, -1.66, 15.96], [3.15, -3.62, 16.34], [-1.57, -6.95, 17.8], [1.55, -4.39, 18.17], [1.56, -1.92, 18.3], [0.0, -6.38, 7.23], [-3.14, -3.83, 7.32], [1.58, -5.81, 7.69], [1.57, -4.64, 9.16], [0.0, -6.62, 9.58], [-3.14, -4.12, 9.87], [-3.14, -3.03, 11.33], [1.57, -4.97, 11.68], [0.0, -6.94, 12.03], [0.0, -5.83, 13.47], [-3.14, -3.32, 13.84], [1.57, -5.28, 14.18], [-0.0, -8.62, 15.62], [0.0, -6.12, 15.99], [-3.15, -3.63, 16.35], [1.55, -6.94, 17.85], [-0.02, -0.04, 18.16], [-0.05, -6.34, 18.43], [-0.25, -0.6, 31.19], [-1.2, -7.73, 31.28], [-1.19, -7.73, 29.11], [-0.25, -0.6, 29.1], [-0.25, -0.6, 27.01], [-1.19, -7.73, 27.01], [-1.22, -7.75, 24.89], [-0.25, -0.6, 24.95], [-0.3, -0.6, 22.66], [-1.22, -7.75, 22.82], [-1.25, -7.59, 20.34], [-0.27, -0.53, 20.66], [1.64, -4.16, 31.19], [0.69, -2.38, 31.28], [0.69, -2.38, 29.11], [1.64, -4.16, 29.1], [1.64, -4.16, 27.01], [0.69, -2.38, 27.01], [0.68, -2.38, 24.89], [1.63, -4.16, 24.96], [1.66, -4.15, 22.63], [0.67, -2.38, 22.79], [0.62, -2.37, 20.26], [1.62, -4.16, 20.58], [0.69, -6.84, 31.19], [-0.26, -5.05, 31.28], [-0.25, -5.06, 29.11], [0.69, -6.84, 29.1], [0.69, -6.84, 27.01], [-0.25, -5.06, 27.01], [-0.23, -5.04, 24.89], [0.69, -6.84, 24.91], [0.69, -6.83, 22.81], [-0.21, -5.03, 22.83], [-0.2, -5.1, 20.64], [0.72, -6.86, 20.93], [-2.14, -5.94, 31.19], [-3.09, -4.16, 31.28], [-3.08, -4.16, 29.11], [-2.14, -5.95, 29.1], [-2.14, -5.95, 27.01], [-3.08, -4.16, 27.01], [-3.09, -4.17, 24.89], [-2.13, -5.95, 24.92], [-2.17, -5.99, 22.77], [-3.08, -4.18, 22.84], [-3.12, -4.16, 20.75], [-2.14, -5.93, 20.87], [-1.19, -3.27, 31.19], [2.57, -5.95, 31.28], [2.58, -5.95, 29.11], [-1.19, -3.27, 29.1], [-1.19, -3.27, 27.01], [2.58, -5.95, 27.01], [2.6, -5.94, 24.89], [-1.2, -3.27, 24.93], [-1.15, -3.25, 22.71], [2.61, -5.93, 22.8], [2.58, -5.99, 20.39], [-1.22, -3.34, 20.7]], "largest_force_eV_per_A": 0.043}, "run_times": ["structure search with the learned potential PET-MAD and D3 (114 atoms): 145 s on 16 vCPUs (Intel Xeon).", "r²SCAN+rVV10 relaxation of a slab in our DFT code, 5 runs (54 to 114 atoms): 65 to 313 s each on 16 vCPUs (Intel Xeon).", "r²SCAN+rVV10 single point of a slab in our DFT code, 5 runs (54 to 114 atoms): 56 to 156 s each on 16 vCPUs (AMD EPYC, Intel Xeon)."]}